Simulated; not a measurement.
{"formula": "PbLa3VO8", "space_group": "Cmcm", "property": "Bader charges", "method": {"name": "r²SCAN, with Bader's analysis of the density", "program": "our DFT code", "known_error": "In our tests on over 100 crystals, our DFT code's and VASP's mean charges of an element differed by 0.01 e in the median, and by about 0.3 e at most, in perchlorates, where our DFT code's match a calculation with all the electrons."}, "notes": ["Sites are numbered by element in the order of the structure's list, and are given only where an element's atoms differ by 0.05 e or more.", "A Bader charge is not an oxidation state: in a salt it's usually smaller, and in an alloy it also counts how the atoms share the space.", "Our own script averages the atoms' charges, and gives any maximum of the density on a bond between two like atoms of a non-metal or metalloid to those atoms.", "The values leave out spin–orbit coupling.", "The remaining notes are on the crystal's structure and ground state.", "In our tests on thirteen oxides of pentavalent V, the gap in r²SCAN was from 13% narrower than the measured one to 30% wider, and more often wider."], "structure": {"cell": {"a": 5.879, "b": 17.956, "c": 7.913}, "sites": [["Pb", "4c", 0, 0.2103, 0.25], ["La", "4c", 0, 0.0067, 0.25], ["La", "8f", 0, 0.3954, 0.5115], ["V", "4c", 0, 0.8133, 0.25], ["O", "8e", 0.2577, 0, 0], ["O", "8f", 0, 0.2404, 0.5742], ["O", "8g", 0.234, 0.8727, 0.25], ["O", "8g", 0.2479, 0.118, 0.25]], "relaxed_in": "r²SCAN", "starting_structure": "a measured one from the Crystallography Open Database"}, "values": {"mean_charges_e": {"Pb": 1.32, "La": 2.16, "V": 2.22, "O": -1.25}, "charges_of_unlike_sites_e": {"O1": -1.36, "O2": -1.11, "O3": -1.21, "O4": -1.33}, "mean_basin_volumes_Å3": {"Pb": 22.5, "La": 19.0, "V": 7.4, "O": 15.3}}, "ground_state": {"method": "r²SCAN", "program": "our DFT code", "energy_above_hull_meV_per_atom": 0, "magnetic_order": "none"}, "run_times": {"this_property": ["Our DFT code, r²SCAN single point with Bader charges (26 atoms, 120 k-points): 22 s on 16 vCPUs (AMD EPYC)."]}}